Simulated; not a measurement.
{"formula": "Y2RuGa", "space_group": "P4/mmm", "property": "Bader charges", "method": {"name": "r²SCAN, with Bader's analysis of the density", "program": "our DFT code", "known_error": "In our tests on over 100 crystals, our DFT code's and VASP's mean charges of an element differed by 0.01 e in the median, and by about 0.3 e at most, in perchlorates, where our DFT code's match a calculation with all the electrons."}, "notes": ["A Bader charge is not an oxidation state: in a salt it's usually smaller, and in an alloy it also counts how the atoms share the space.", "Our own script averages the atoms' charges, and gives any maximum of the density on a bond between two like atoms of a non-metal or metalloid to those atoms.", "Electrons between the atoms, as in an electride, count as an atom's unless the density has a maximum there."], "caution": "The crystal's structure or ground state is in some doubt; see the notes after the results.", "structure": {"cell": {"a": 4.882, "c": 3.534}, "sites": [["Y", "2e", 0, 0.5, 0.5], ["Ru", "1a", 0, 0, 0], ["Ga", "1c", 0.5, 0.5, 0]], "relaxed_in": "r²SCAN", "starting_structure": "a calculated one from the Alexandria database"}, "values": {"mean_charges_e": {"Y": 1.53, "Ru": -1.75, "Ga": -1.3}, "mean_basin_volumes_Å3": {"Y": 15.5, "Ru": 28.1, "Ga": 25.1}}, "ground_state": {"method": "r²SCAN", "program": "our DFT code", "energy_above_hull_meV_per_atom": 83, "magnetic_order": "none"}, "notes_on_the_results": {"notes": ["The remaining notes are on the crystal's structure and ground state.", "Another structure of this formula, one built by analogy with a form of Ho₂RuGa, in space group P4/mmm too but with its atoms arranged differently, lies 42 meV per atom below the crystal."]}, "run_times": {"this_property": ["Our DFT code, r²SCAN single point with Bader charges (4 atoms, 2,560 k-points): 23 s on 4 vCPUs (Intel Xeon)."]}}